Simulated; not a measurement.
{"formula": "Ag2GaSn", "space_group": "P2_1/m", "property": "relaxed structure and formation energy", "method": {"name": "r²SCAN", "program": "dft", "known_error": "On alloys and other crystals with few anions or none in our tests, it missed measured formation enthalpies by 0.05 eV per atom and volumes by 1.5% on average. Its competing phases and elements may have used any of our builds. Put on one zero, their energies agreed within 0.13 meV per atom in nine of ten, but about one magnetic run in fifty ended in another state."}, "notes": ["A learned potential took the relaxation's first steps, and DFT finished it. No distortion of lower symmetry was looked for, except any that an order of spins or orbitals brings, so the crystal may be unstable against one.", "The values with spin–orbit coupling rest on a further run, with no atom moved. All the others leave it out.", "The hull is built from a list of measured and predicted phases of these elements, in the same method. Most of those were relaxed by a learned potential and then loosely by DFT, which in a few left the potential's cell as it was.", "In our tests the cohesive energies of 22 transition metals missed by 0.4 eV per atom on average, and a compound carries its elements' errors in proportion.", "The states at the Fermi level are averaged over about 0.1 eV.", "The formation energy is relative to fcc Ag, α-Ga and grey Sn.", "Our list of phases has no other structure of this formula, so none was compared.", "r²SCAN puts grey tin, the reference for Sn, about 0.1 eV per atom too far below white tin, the metal (against the real difference in Mehl et al., arXiv:2010.07168). So a metal's formation energy can be about 0.1 eV too high for each Sn atom, as our fit to measured intermetallics also finds, with a wide scatter. That changes its energy above the hull only where elemental Sn is a competing phase."], "structure": {"cell": {"a": 4.516, "b": 5.581, "c": 6.682, "beta": 105.65}, "sites": [["Ag", "4f", 0.221, 0.0012, 0.2156], ["Ga", "2e", 0.6681, 0.25, 0.1114], ["Sn", "2e", 0.2028, 0.25, 0.6018]], "relaxed_in": "r²SCAN", "before_relaxation": {"source": "a calculated one from the Alexandria database", "space_group": "P2_1/m", "cell": {"a": 4.625, "b": 5.723, "c": 6.653, "beta": 109.71}, "sites": [["Ag", "4f", 0.2301, 0.0016, 0.2213], ["Ga", "2e", 0.6539, 0.25, 0.1048], ["Sn", "2e", 0.1791, 0.25, 0.6011]]}}, "values": {"formation_energy_eV_per_atom": 0.086, "energy_above_hull_meV_per_atom": 95, "cohesive_energy_eV_per_atom": 2.87, "band_gap_eV": 0.0, "states_at_fermi_level_per_eV_per_atom": 0.3, "unenhanced_sommerfeld_coefficient_mJ_per_K2_per_mol_of_atoms": 0.71, "density_g_per_cm3": 8.28, "volume_Å3_per_atom": 20.27, "magnetic_order": "none", "formation_energy_with_spin_orbit_eV_per_atom": 0.086, "band_gap_with_spin_orbit_eV": 0.0, "states_at_fermi_level_with_spin_orbit_per_eV_per_atom": 0.3, "dimensions_of_bonding": 3, "is_polar": false, "nearest_neighbours_Å": {"Ag–Ga": 2.69, "Ag–Sn": 2.89}, "neighbours": {"Ag": "3 Ga (1 at 2.69, 1 at 2.75 and 1 at 2.78 Å), 3 Ag (1 at 2.78, 1 at 2.80 and 1 at 3.03 Å) and 3 Sn (1 at 2.89, 1 at 2.92 and 1 at 2.95 Å)", "Ga": "6 Ag (2 at 2.69, 2 at 2.75 and 2 at 2.78 Å), 2 Ga at 3.33 Å and 4 Sn (2 at 3.35, 1 at 3.49 and 1 at 3.51 Å)", "Sn": "6 Ag (2 at 2.89, 2 at 2.92 and 2 at 2.95 Å), 4 Ga (2 at 3.35, 1 at 3.49 and 1 at 3.51 Å) and 2 Sn at 3.41 Å"}, "lowest_mixture_of_other_formulas": [{"formula": "Ag3Ga", "space_group": "R3", "share_of_atoms": 0.667, "formation_energy_eV_per_atom": -0.014, "structure_is_by_analogy": true}, {"formula": "Sn", "share_of_atoms": 0.25}, {"formula": "Ga", "share_of_atoms": 0.083}], "energy_above_that_mixture_meV_per_atom": 95}, "notes_on_the_results": {"notes": ["No lower state came from starting with parallel spins."]}, "run_times": {"relaxation_and_ground_state": ["The learned potential PET-MAD, first guess at the structure, which DFT may not use (8 atoms): 12 s on 4 vCPUs (AMD EPYC).", "r²SCAN single point, 4 runs (8 atoms): from 10 s (200 k-points, light settings) to 18 s (200 k-points, spin-polarised, light settings) on 4 vCPUs (AMD EPYC), summing to 58 s.", "r²SCAN single point (8 atoms, 528 k-points): 9 s on 16 vCPUs (AMD EPYC).", "r²SCAN relaxation, 2 runs (8 atoms): 17 s (240 k-points, 7 steps) and 20 s (528 k-points, 6 steps) on 16 vCPUs (AMD EPYC).", "r²SCAN single point with band energies (8 atoms, 270 k-points, bands at 399 k-points): 12 s on 16 vCPUs (AMD EPYC).", "r²SCAN single point with density of states (8 atoms, 126 k-points, 1,008-point k-mesh for the density of states): 11 s on 16 vCPUs (AMD EPYC).", "r²SCAN+SOC single point with density of states (8 atoms, 126 k-points, 1,008-point k-mesh for the density of states): 36 s on 16 vCPUs (AMD EPYC).", "Together these used 33 vCPU-minutes."]}}